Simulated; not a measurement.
{"formula": "VO", "space_group": "Pmmn", "property": "surface energy and band edges", "of": {"face": "(1 2 1)", "termination": "VO, with VO at 1.42 Å beneath it as cut"}, "method": {"name": "r²SCAN+U (U = 1 eV on V) on a slab, with HSE06 for the band edges that are marked so", "program": "dft", "known_error": "Magnets with a gap are untested, and on ten faces of other crystals ionisation energies were on average 0.8 eV too low in r²SCAN and 0.4 eV off in HSE06, and up to 1.7 and 1.1 too low. No slab in those tests had a U."}, "notes": ["The slab was started in the crystal's magnetic order, and no other was tried at the face.", "The band edges are the crystal's own, and leave out the face's states in the gap.", "The moments are sizes, for each element's outermost atoms, however deep those lie. Each is within a sphere whose radius is about 0.4 of its atom's shortest bond, so a change in that bond at the face changes the value by that alone.", "The cut parts a slightly buckled plane of atoms, and a face that ends in the whole plane can have very different values.", "The cut breaks 30.4 V–O (2.15 to 2.17 Å) bonds per nm², for the two new faces together.", "With a U, the d or f electrons at a face may have several states, and no other was sought.", "The slab is bare and stoichiometric. A learned potential (PET-OMat) chose its cut and starting positions, from which r²SCAN+U relaxed it, with its middle held. A reconstruction may have been missed.", "The remaining notes are on the crystal's structure and ground state.", "In our tests on oxides, the gap in r²SCAN with a U missed measured ones by 0.5 eV on average, and was about as often too wide as too narrow.", "r²SCAN+U can choose the wrong magnetic order, or give one to a crystal that really has none."], "caution": "The crystal's structure or ground state is in some doubt; see the notes after the results.", "values": {"surface_energy_J_per_m2": 1.98, "ionisation_energy_eV": 2.79, "electron_affinity_eV": 0.51, "ionisation_energy_hse06_eV": 3.07, "electron_affinity_hse06_eV": -0.09, "gap_at_face_eV": 0.62, "empty_surface_states_below_conduction_bottom_eV": 1.66, "tensile_surface_stress_averaged_over_directions_N_per_m": 1.9, "outer_atoms_move_out_from_slab_middle_A": {"V": -0.14, "O": -0.1}, "moment_within_spheres_of_topmost_atoms_μB": {"V": 2.08}, "their_moment_within_spheres_in_the_crystal_μB": {"V": 2.17}}, "structure": {"origin_choice": 2, "cell": {"a": 3.149, "b": 4.299, "c": 2.958}, "sites": [["V", "2a", 0.25, 0.25, 0.2146], ["O", "2b", 0.25, 0.75, 0.2818]], "relaxed_in": "r²SCAN+U (U = 1 eV on V)", "starting_structure": "a calculated one from the Materials Project", "slab": {"atoms": 88, "thickness_A": 16.7, "surface_cell": {"a": 7.31, "b": 7.63, "gamma": 70.6}}}, "ground_state": {"method": "r²SCAN+U", "program": "dft", "energy_above_hull_meV_per_atom": 0, "magnetic_order": "antiferromagnetic"}, "notes_on_the_results": {"notes": ["The remaining notes are on the crystal's structure and ground state.", "The crystal's relaxation began in space group P4/nmm with 4 atoms in the primitive cell, and didn't keep that symmetry.", "The lowest calculated mixture of competing phases rests on the fitted energy of V, with which that metal's compounds are usually off by 0.1 eV for each of its atoms, and seldom by over 0.3. Alloys and other metal-rich compounds of V are left out in r²SCAN+U, and one of them might lower the mixture."]}, "run_times": {"this_property": ["The learned potential PET-OMat, first guess at the structure, which DFT may not use (8 atoms): 8 s on 4 vCPUs (Intel Xeon).", "The learned potential PET-OMat, screening and relaxations of candidate slabs, 3 runs (at most 96 atoms): from 26 s (1 face) to 1.8 min (12 faces) on 16 vCPUs (AMD EPYC), summing to 2.7 min.", "r²SCAN+U relaxation in a fixed cell, 6 runs (spin-polarised, cell with vacuum): from 40 s (40 atoms, 8 k-points, 6 steps) to 2.5 min (80 atoms, 16 k-points, 2 steps) on 16 vCPUs (AMD EPYC), summing to 7.0 min.", "r²SCAN+U single point, 10 runs (spin-polarised): from 8 s (16 atoms, 200 k-points) to 3.3 min (88 atoms, 16 k-points, cell with vacuum) on 16 vCPUs (AMD EPYC), summing to 9.9 min.", "r²SCAN+U single point, 2 runs (8 atoms, spin-polarised): 11 s (448 k-points) and 14 s (368 k-points) on 4 vCPUs (AMD EPYC).", "r²SCAN+U single point with band energies, 3 runs (spin-polarised, cell with vacuum): from 1.9 min (64 atoms, 28 k-points, bands at 26 k-points) to 7.0 min (88 atoms, 16 k-points, bands at 20 k-points) on 16 vCPUs (AMD EPYC), summing to 12 min.", "r²SCAN+U single point with band energies (8 atoms, 108 k-points, bands at 1 k-point, spin-polarised): 6 s on 4 vCPUs (AMD EPYC).", "HSE06 single point with band energies (8 atoms, 108 k-points, bands at 7 k-points, spin-polarised): 25 s on 16 vCPUs (AMD EPYC).", "HSE06 single point, 3 runs (spin-polarised, cell with vacuum): from 3.9 min (40 atoms, 8 k-points) to 10 min (56 atoms, 9 k-points) on 16 vCPUs (AMD EPYC), summing to 19 min.", "Together these used 14 vCPU-hours.", "These runs were for 3 cuts of its faces together."]}}